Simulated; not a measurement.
{"series": "Guests making the same hops into vacancies of amorphous Ru₅₀Ti₅₀, in which only the guest changes", "guest": "Be", "host": "amorphous Ru₅₀Ti₅₀", "what": "One Be atom on a site of Ru or Ti, hopping into a vacancy of that site's element beside it. A real glass needn't diffuse by vacancies, which can close up, above all when it's warm.", "method": "Plane-wave PAW DFT in our DFT code, in neutral cells at the host's own lattice, with a Gaussian smearing of 0.1 eV and no vibrational terms. r²SCAN relaxed the atoms to about 0.025 eV/Å, and ran climbing-image elastic bands to 0.06, at the one k-point (¼, ¼, ¼) and without the program's default test that a top has only one unstable direction. Its energies are single points with a search for lower electronic states, on a shifted 2×2×2 mesh, with a smooth cutoff centred on 510 eV, and are extrapolated to no smearing. PBEsol and RPBE have the same structures, scaled to the host's volume in that functional, with no relaxation or search of their own, so a very low barrier can come out negative. They start from r²SCAN's state, or for a foreign guest from V to Ni afresh, with a moment on it.", "search": "The learned potential PET-MAD-S 1.6 tried 24 random vacancies, each with up to three of its nearest like atoms. 20 stayed open at both ends of a hop with a barrier, and each took its easiest such hop. r²SCAN ran 12 of them for the host's own atom, and these are among those that it confirmed. So they aren't a fair sample of all its sites, and probably favour that atom over a guest. A guest starts from that atom's band. The potential also relaxed three bowed paths for it, and r²SCAN ran the lowest that went another way, if that was about as low. Other neighbours' hops, and the vacancy's way back round the guest, weren't tried.", "definitions": "The substitution energy is that of exchanging a host atom for the guest, with both elements as reservoirs. It and the binding count from any lower state to which the host relaxed once its atom was put back (host_settled_by_eV). A vacancy's formation energy is against its own element too. The binding is positive where the guest makes the vacancy cheaper to form. The barrier is the path's top over its start. The activation over the host's own atom is the guest's barrier, less that atom's on the same hop and less the binding. An element's reference is its crystal, relaxed in each functional: hexagonal close-packed Be; hexagonal close-packed Ru; hexagonal close-packed Ti. A rate is (kT/h) exp(−barrier/kT), with that prefactor assumed, for a guest that is already at the start. It ignores the hop back, and so is no rate of diffusion. Neighbours lie within 0.45 Å of the sum of the two covalent radii. Charges and volumes are Bader's, and are null where the program warned of unstable basins at or beside the guest, and for Be, whose charges proved erratic. Moments are Hirshfeld's, and in a host that is otherwise no magnet a small one on the cell alone may be an artefact. atoms_near lists those within 3.6 Å of the guest, by their x, y and z from it in Å. band is at the one k-point, and gives each image's distance of the guest from its start in Å, and its energy in eV. Of the other bands, an unfinished one was usually stopped as too high, so its top is no saddle, and one to no well ends under 0.05 eV below its top. band's_warnings are the program's own codes. estimated_change_at_a_relaxed_volume_eV comes from the pressures and the bulk modulus, and isn't included in any value.", "lab_check": "This missed its check. In 14 cases in glasses of metals alone, changes between guests in the main method's mean activation over the host's own atom were set against those in measured activation energies of diffusion (Hahn et al., 1987; Dörner and Mehrer, 1991; Sharma et al., 1994; Faupel et al., 2003). They were off by a mean of 0.28 eV, or 99% of their measured size, and 3 of the 6 over 0.3 eV had the right sign. No barrier, binding, substitution energy or vacancy's energy was checked by itself.", "known_errors": "Sites differ, and one guest's barriers in one host scatter by a median 60% of their mean. A missed path leaves a barrier too high. Twice as many bowed paths from another seed moved 48 barriers by a mean of 0.000 eV (0.0% of their mean size). Going from the one k-point to the mesh moved 1309 barriers of voids and vacancies by a mean of 0.05 eV (5% of their mean size), and a 3×3×3 mesh then moved 16 voids' barriers by a mean of 0.02 eV (1% of their mean size). VASP's r²SCAN, on the same structures, differed from 23 barriers by a mean of 0.005 eV (0.5% of their mean size). The test of a top's order left 13 voids' barriers unchanged, 12 of them in metallic glasses. Three more, in trial cells of nitrides, gave no comparison, as the repeat found a lower start. No larger cell was tried.", "the_host": {"cells": "3 periodic cells with no surface, chosen from four or five for a low energy and no strong Bragg peak, though so small a cell can be partly ordered or demixed. Learned potentials quenched them from the melt (NEP89, under 1 GPa, at about 100 K/ps; PET-MAD-S 1.6 at about 100 and 2000 K/ps). The learned PET-MAD-S 1.6 annealed each briefly and kept whichever of 510 or more local disturbances, swaps of unlike atoms among them, lowered it, and r²SCAN relaxed it to about zero stress. Such a glass can still settle further, and a deposited film can be more porous, less pure or crystalline.", "atoms_in_a_cell": {"Ru": 50, "Ti": 50}, "in_r²SCAN_without_spin": {"density_g_cm3": 8.17, "one_cell's_rough_bulk_modulus_GPa": 200, "states_at_the_Fermi_level_per_eV_and_atom": 0.7, "mean_Bader_charges_e": {"Ru": -1.29, "Ti": 1.29}}}, "over_the_hops": {"on_Ru_sites": {"substitution_energy_eV": {"count": 3, "mean": {"r²SCAN": 0.23, "PBEsol": 0.17, "RPBE": 0.18}, "r²SCAN's_range": [-0.33, 0.55], "r²SCAN's_standard_error": 0.28, "methods'_agreement_beyond_0.05_eV": {"on_each_member's_sign": {"agree": 3, "disagree": 0}, "on_each_pair's_order": {"agree": 2, "disagree": 0, "too_close_to_tell": 1}}}, "binding_to_the_vacancy_eV": {"count": 3, "mean": {"r²SCAN": -0.37, "PBEsol": -0.37, "RPBE": -0.37}, "r²SCAN's_range": [-0.62, -0.17], "r²SCAN's_standard_error": 0.13, "methods'_agreement_beyond_0.05_eV": {"on_each_member's_sign": {"agree": 3, "disagree": 0}, "on_each_pair's_order": {"agree": 3, "disagree": 0}}}, "barrier_eV": {"count": 3, "mean": {"r²SCAN": 0.51, "PBEsol": 0.5, "RPBE": 0.46}, "r²SCAN's_range": [0.34, 0.64], "r²SCAN's_standard_error": 0.09, "methods'_agreement_beyond_0.05_eV": {"on_each_member's_sign": {"agree": 3, "disagree": 0}, "on_each_pair's_order": {"agree": 2, "disagree": 0, "too_close_to_tell": 1}}}, "activation_over_the_host's_own_atom_eV": {"count": 3, "mean": {"PBEsol": 0.18, "RPBE": 0.16}, "r²SCAN's_range": [-0.04, 0.51], "r²SCAN's_standard_error": 0.18, "methods'_agreement_beyond_0.05_eV": {"on_each_member's_sign": {"agree": 1, "disagree": 0, "too_close_to_tell": 2}, "on_each_pair's_order": {"agree": 2, "disagree": 0, "too_close_to_tell": 1}}}}, "on_Ti_sites": {"substitution_energy_eV": {"count": 1, "mean": {"r²SCAN": 0.77, "PBEsol": 0.68, "RPBE": 0.66}, "methods'_agreement_beyond_0.05_eV": {"on_each_member's_sign": {"agree": 1, "disagree": 0}}}, "binding_to_the_vacancy_eV": {"count": 1, "mean": {"r²SCAN": 0.24, "PBEsol": 0.23, "RPBE": 0.23}, "methods'_agreement_beyond_0.05_eV": {"on_each_member's_sign": {"agree": 1, "disagree": 0}}}, "barrier_eV": {"count": 1, "mean": {"r²SCAN": 0.96, "PBEsol": 0.9, "RPBE": 0.85}, "methods'_agreement_beyond_0.05_eV": {"on_each_member's_sign": {"agree": 1, "disagree": 0}}}, "activation_over_the_host's_own_atom_eV": {"count": 1, "mean": {"PBEsol": -0.27, "RPBE": -0.29}, "methods'_agreement_beyond_0.05_eV": {"on_each_member's_sign": {"agree": 1, "disagree": 0}}}}}, "hops": [{"hop": 1, "cell": 1, "between_sites_of": "Ru", "barrier_eV": {"r²SCAN": 0.34, "PBEsol": 0.36, "RPBE": 0.33}, "end_over_start_eV": {"r²SCAN": -0.16, "PBEsol": -0.12, "RPBE": -0.12}, "substitution_energy_eV": {"r²SCAN": 0.55, "PBEsol": 0.45, "RPBE": 0.44}, "binding_to_the_vacancy_eV": {"r²SCAN": -0.33, "PBEsol": -0.35, "RPBE": -0.37}, "activation_over_the_host's_own_atom_eV": {"r²SCAN": -0.04, "PBEsol": -0.02, "RPBE": 0.02}, "barrier_of_the_host's_own_atom_eV": {"r²SCAN": 0.7, "RPBE": 0.68}, "vacancy's_formation_energy_with_no_guest_eV": {"r²SCAN": 1.43, "PBEsol": 1.34, "RPBE": 1.22}, "log10_of_the_hop's_rate_per_s": {"100 °C": {"r²SCAN": 8.3, "PBEsol": 8.1, "RPBE": 8.5, "spread": 0.4}, "400 °C": {"r²SCAN": 10.6, "PBEsol": 10.5, "RPBE": 10.7, "spread": 0.2}}, "in_r²SCAN": {"with_no_vacancy": {"distance_from_the_site_Å": 0.7, "neighbours": {"Ru": {"count": 3, "shortest_Å": 2.3, "mean_Å": 2.39}, "Ti": {"count": 5, "shortest_Å": 2.65, "mean_Å": 2.67}}, "charge_e": null, "moment_μB": 0.0}, "at_the_start": {"neighbours": {"Ru": {"count": 2, "shortest_Å": 2.43, "mean_Å": 2.46}, "Ti": {"count": 7, "shortest_Å": 2.66, "mean_Å": 2.78}}, "charge_e": null, "moment_μB": 0.0, "atoms_near": "Ru 1.31 -2.02 -0.33; Ru 2.37 0.49 0.64; Ti -2.38 -1.06 -0.55; Ti 1.93 0.08 -1.84; Ti 0.42 1.47 2.23; Ti 0.51 2.73 -0.22; Ti -0.95 1.20 -2.35; Ti -0.26 -1.77 -2.22; Ti -1.81 -0.52 2.28; Ti -2.38 1.72 0.69; Ti -0.66 -3.26 0.63"}, "at_the_top": {"neighbours": {"Ru": {"count": 2, "shortest_Å": 2.27, "mean_Å": 2.33}, "Ti": {"count": 4, "shortest_Å": 2.52, "mean_Å": 2.75}}, "charge_e": null, "moment_μB": 0.0, "atoms_near": "Ru 1.07 -1.54 -1.27; Ru 2.17 0.98 -0.16; Ti 0.12 2.00 1.54; Ti -2.18 0.05 1.57; Ti -2.49 -0.61 -1.26; Ti -0.85 -2.81 -0.19; Ru 1.97 0.03 2.49; Ti 2.75 -1.45 0.77; Ti 1.86 0.47 -2.67; Ti 0.35 3.19 -0.95; Ru 0.81 -2.59 2.03; Ti -2.68 2.24 -0.06; Ti -0.48 -1.41 -3.22"}, "moving_most_across_the_top": "the guest", "at_the_end": {"neighbours": {"Ru": {"count": 4, "shortest_Å": 2.41, "mean_Å": 2.53}, "Ti": {"count": 5, "shortest_Å": 2.65, "mean_Å": 2.69}}, "charge_e": null, "moment_μB": 0.0}, "jump_Å": 2.1, "neighbours_left_behind": 5, "other_atoms_that_moved_over_1_Å": [], "band": [[0.0, 0.0], [0.2, 0.09], [0.5, 0.21], [1.0, 0.36], [1.4, 0.24], [1.8, -0.06], [2.1, -0.16]], "moved_with_spin": false, "rise_in_the_cell's_pressure_from_start_to_top_GPa": 0.25, "estimated_change_at_a_relaxed_volume_eV": {"barrier": 0.01}}}, {"hop": 2, "cell": 1, "between_sites_of": "Ru", "barrier_eV": {"r²SCAN": 0.64, "PBEsol": 0.56, "RPBE": 0.57}, "end_over_start_eV": {"r²SCAN": 0.13, "PBEsol": 0.13, "RPBE": 0.1}, "substitution_energy_eV": {"r²SCAN": 0.47, "PBEsol": 0.43, "RPBE": 0.44}, "binding_to_the_vacancy_eV": {"r²SCAN": -0.62, "PBEsol": -0.56, "RPBE": -0.53}, "activation_over_the_host's_own_atom_eV": {"r²SCAN": 0.51, "PBEsol": 0.42, "RPBE": 0.44}, "barrier_of_the_host's_own_atom_eV": {"r²SCAN": 0.74, "PBEsol": 0.69, "RPBE": 0.67}, "vacancy's_formation_energy_with_no_guest_eV": {"r²SCAN": 1.45, "PBEsol": 1.38, "RPBE": 1.3}, "log10_of_the_hop's_rate_per_s": {"100 °C": {"r²SCAN": 4.3, "PBEsol": 5.4, "RPBE": 5.1, "spread": 1.1}, "400 °C": {"r²SCAN": 8.4, "PBEsol": 9.0, "RPBE": 8.9, "spread": 0.6}}, "in_r²SCAN": {"with_no_vacancy": {"distance_from_the_site_Å": 0.2, "neighbours": {"Ru": {"count": 3, "shortest_Å": 2.43, "mean_Å": 2.54}, "Ti": {"count": 7, "shortest_Å": 2.51, "mean_Å": 2.66}}, "charge_e": null, "moment_μB": 0.0}, "at_the_start": {"neighbours": {"Ru": {"count": 2, "shortest_Å": 2.37, "mean_Å": 2.51}, "Ti": {"count": 7, "shortest_Å": 2.48, "mean_Å": 2.65}}, "charge_e": null, "moment_μB": 0.0, "atoms_near": "Ru -0.36 -0.29 -2.33; Ti 0.80 -2.22 -0.77; Ti -2.02 -0.38 1.50; Ti -2.22 0.56 -1.18; Ru -1.77 -1.93 -0.44; Ti 0.99 1.90 -1.60; Ti -0.81 2.36 1.05; Ti 2.60 0.68 0.67; Ti 0.90 -1.42 2.20; Ru 2.35 -0.47 -1.97"}, "at_the_top": {"neighbours": {"Ru": {"count": 1, "shortest_Å": 2.62, "mean_Å": 2.62}, "Ti": {"count": 7, "shortest_Å": 2.39, "mean_Å": 2.66}}, "charge_e": null, "moment_μB": 0.0, "atoms_near": "Ti -1.67 1.70 0.04; Ti 2.36 -0.45 -0.63; Ti -2.27 -1.23 0.31; Ru 1.60 1.98 -0.59; Ti 0.51 -2.35 1.21; Ti 0.40 0.82 -2.57; Ti -0.94 0.14 2.56; Ti 0.61 2.39 1.68; Ti 0.14 -2.66 -1.69; Ti -2.63 -0.32 -2.27"}, "moving_most_across_the_top": "the guest", "at_the_end": {"neighbours": {"Ru": {"count": 2, "shortest_Å": 2.42, "mean_Å": 2.46}, "Ti": {"count": 7, "shortest_Å": 2.42, "mean_Å": 2.62}}, "charge_e": null, "moment_μB": 0.0}, "jump_Å": 2.95, "neighbours_left_behind": 6, "other_atoms_that_moved_over_1_Å": [], "band": [[0.0, 0.0], [0.4, 0.24], [0.9, 0.52], [1.6, 0.58], [2.1, 0.48], [2.6, 0.23], [3.0, 0.09]], "moved_with_spin": false, "rise_in_the_cell's_pressure_from_start_to_top_GPa": -0.13, "estimated_change_at_a_relaxed_volume_eV": {"barrier": -0.01}}}, {"hop": 3, "cell": 2, "between_sites_of": "Ru", "barrier_eV": {"r²SCAN": 0.55, "PBEsol": 0.58, "RPBE": 0.48}, "end_over_start_eV": {"r²SCAN": 0.3, "PBEsol": 0.3, "RPBE": 0.25}, "substitution_energy_eV": {"r²SCAN": -0.33, "PBEsol": -0.38, "RPBE": -0.34}, "binding_to_the_vacancy_eV": {"r²SCAN": -0.17, "PBEsol": -0.2, "RPBE": -0.2}, "activation_over_the_host's_own_atom_eV": {"r²SCAN": -0.01, "PBEsol": 0.12, "RPBE": 0.03}, "vacancy's_formation_energy_with_no_guest_eV": {"PBEsol": 1.84, "RPBE": 1.68}, "log10_of_the_hop's_rate_per_s": {"100 °C": {"r²SCAN": 5.5, "PBEsol": 5.1, "RPBE": 6.4, "spread": 1.3}, "400 °C": {"r²SCAN": 9.1, "PBEsol": 8.8, "RPBE": 9.5, "spread": 0.7}}, "in_r²SCAN": {"with_no_vacancy": {"distance_from_the_site_Å": 0.4, "neighbours": {"Ru": {"count": 7, "shortest_Å": 2.47, "mean_Å": 2.63}, "Ti": {"count": 4, "shortest_Å": 2.65, "mean_Å": 2.66}}, "charge_e": null, "moment_μB": 0.0}, "at_the_start": {"neighbours": {"Ru": {"count": 5, "shortest_Å": 2.44, "mean_Å": 2.54}, "Ti": {"count": 4, "shortest_Å": 2.55, "mean_Å": 2.6}}, "charge_e": null, "moment_μB": 0.0, "cell's_moment_μB": 1.0}, "at_the_top": {"neighbours": {"Ru": {"count": 3, "shortest_Å": 2.26, "mean_Å": 2.32}, "Ti": {"count": 4, "shortest_Å": 2.43, "mean_Å": 2.68}}, "charge_e": null, "moment_μB": 0.0, "cell's_moment_μB": 0.9, "atoms_near": "Ru -1.47 -1.70 0.31; Ru -0.55 0.29 2.20; Ru 1.33 0.46 -1.97; Ti 1.71 1.70 0.31; Ti -0.61 -1.10 -2.13; Ti -2.81 0.17 -0.22; Ti 1.74 -0.62 2.35; Ti -1.58 1.88 -2.21; Ti -1.84 2.30 1.71; Ru -0.42 -2.41 2.56; Ru 3.54 -0.15 0.13; Ru 0.48 3.16 -1.55; Ru 0.34 -3.58 0.13; Ti 2.54 -2.55 -0.11"}, "moving_most_across_the_top": "the guest", "at_the_end": {"neighbours": {"Ru": {"count": 4, "shortest_Å": 2.4, "mean_Å": 2.6}, "Ti": {"count": 5, "shortest_Å": 2.48, "mean_Å": 2.6}}, "charge_e": null, "moment_μB": 0.0}, "jump_Å": 2.67, "neighbours_left_behind": 6, "other_atoms_that_moved_over_1_Å": [], "band": [[0.0, 0.0], [0.2, 0.04], [0.5, 0.14], [0.8, 0.33], [1.2, 0.5], [1.5, 0.52], [1.8, 0.48], [2.2, 0.36], [2.5, 0.29], [2.7, 0.26]], "moved_with_spin": false, "rise_in_the_cell's_pressure_from_start_to_top_GPa": 0.45, "estimated_change_at_a_relaxed_volume_eV": {"barrier": 0.02}}}, {"hop": 4, "cell": 3, "between_sites_of": "Ti", "barrier_eV": {"r²SCAN": 0.96, "PBEsol": 0.9, "RPBE": 0.85}, "end_over_start_eV": {"r²SCAN": -0.39, "PBEsol": -0.38, "RPBE": -0.37}, "substitution_energy_eV": {"r²SCAN": 0.77, "PBEsol": 0.68, "RPBE": 0.66}, "binding_to_the_vacancy_eV": {"r²SCAN": 0.24, "PBEsol": 0.23, "RPBE": 0.23}, "activation_over_the_host's_own_atom_eV": {"PBEsol": -0.27, "RPBE": -0.29}, "vacancy's_formation_energy_with_no_guest_eV": {"r²SCAN": 2.28, "PBEsol": 2.26, "RPBE": 2.06}, "log10_of_the_hop's_rate_per_s": {"100 °C": {"r²SCAN": -0.1, "PBEsol": 0.7, "RPBE": 1.4, "spread": 1.5}, "400 °C": {"r²SCAN": 6.0, "PBEsol": 6.4, "RPBE": 6.8, "spread": 0.8}}, "in_r²SCAN": {"with_no_vacancy": {"distance_from_the_site_Å": 0.2, "neighbours": {"Ru": {"count": 7, "shortest_Å": 2.46, "mean_Å": 2.61}, "Ti": {"count": 3, "shortest_Å": 2.55, "mean_Å": 2.66}}, "charge_e": null, "moment_μB": 0.0}, "at_the_start": {"neighbours": {"Ru": {"count": 7, "shortest_Å": 2.36, "mean_Å": 2.54}, "Ti": {"count": 3, "shortest_Å": 2.55, "mean_Å": 2.72}}, "charge_e": null, "moment_μB": 0.0}, "at_the_top": {"neighbours": {"Ru": {"count": 3, "shortest_Å": 2.25, "mean_Å": 2.26}, "Ti": {"count": 2, "shortest_Å": 2.44, "mean_Å": 2.48}}, "charge_e": null, "moment_μB": 0.0}, "moving_most_across_the_top": "the guest", "at_the_end": {"neighbours": {"Ru": {"count": 7, "shortest_Å": 2.46, "mean_Å": 2.52}, "Ti": {"count": 4, "shortest_Å": 2.65, "mean_Å": 2.74}}, "charge_e": null, "moment_μB": 0.0}, "jump_Å": 2.92, "neighbours_left_behind": 5, "other_atoms_that_moved_over_1_Å": [], "band": [[0.0, 0.0], [0.0, 0.08], [0.3, 0.17], [0.8, 0.61], [1.5, 0.98], [2.1, 0.65], [2.7, -0.14], [2.9, -0.34], [2.9, -0.4], [2.9, -0.45]], "moved_with_spin": false, "rise_in_the_cell's_pressure_from_start_to_top_GPa": 0.12, "estimated_change_at_a_relaxed_volume_eV": {"barrier": 0.01}}}], "run_times": ["r²SCAN relaxations and elastic bands in our DFT code, for a hop into a vacancy, 4 runs (99 atoms): 27 to 46 s each on one H200.", "searches for lower electronic states, and single points in r²SCAN, PBEsol and RPBE, in our DFT code, 6 runs (99 to 100 atoms): 41 to 124 s each on one H200.", "a search for paths on the learned potential PET-MAD-S 1.6, 4 runs (99 atoms): 378 to 624 s each on 4 vCPUs (AMD EPYC, Intel Xeon).", "r²SCAN relaxations and elastic bands in our DFT code, for a hop into a vacancy, 4 runs (99 atoms): 27 to 35 s each on one H100.", "searches for lower electronic states, and single points in r²SCAN, PBEsol and RPBE, in our DFT code, 9 runs (99 to 100 atoms): 40 to 145 s each on one H100.", "r²SCAN relaxations in our DFT code, of a guest on the host's site, 4 runs (100 atoms): 225 to 283 s each on 8 vCPUs (AMD EPYC 9755).", "r²SCAN relaxation of an element's crystal in our DFT code, 3 runs (2 atoms): 7 to 12 s each on 8 vCPUs (AMD EPYC).", "PBEsol relaxation of an element's crystal in our DFT code, 3 runs (2 atoms): 6 to 9 s each on 8 vCPUs (AMD EPYC).", "RPBE relaxation of an element's crystal in our DFT code, 3 runs (2 atoms): 6 to 8 s each on 8 vCPUs (AMD EPYC)."]}